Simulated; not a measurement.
{"formula": "CoAl2Cl8", "space_group": "C2/c", "property": "band gap and magnetic moments under pressure", "method": {"name": "r²SCAN+U+rVV10 (U = 2.3 eV on Co), from cells of slightly less and more volume with the shape and atoms relaxed, at 0 K", "program": "dft", "known_error": "In our tests of r²SCAN on nine mostly stiff crystals without moments, the gap's dE/d ln V was on average 1.0 eV from the measured one and its dE/dP 7 meV per GPa, though a soft crystal's error per GPa can be many times that, and those tests say nothing of a magnet's slopes."}, "notes": ["Its molecules, chains or layers are only weakly bound to one another, so the modulus, and any slope per GPa, is rough.", "The remaining notes are on the crystal's structure and ground state.", "In our tests on five chlorides and bromides, the gap in r²SCAN with a U was up to 1.5 eV too narrow.", "r²SCAN+U+rVV10 can choose the wrong magnetic order, or give one to a crystal that really has none."], "caution": "Some of these results are doubtful; see the notes after them.", "values": {"gap_slope_with_pressure_meV_per_GPa": -30.5, "gap_slope_with_log_volume_eV": 0.35, "least_direct_gap_slope_with_log_volume_eV": 0.34, "log_moment_slope_with_log_volume": 0.0, "hydrostatic_bulk_modulus_GPa": 11.6}, "structure": {"cell": {"a": 16.837, "b": 7.454, "c": 11.563, "beta": 131.39}, "sites": [["Co", "4e", 0, -0.0076, 0.25], ["Al", "8f", 0.089, 0.2528, 0.5347], ["Cl", "8f", 0.0698, 0.2318, 0.1895], ["Cl", "8f", 0.0863, 0.2475, 0.7197], ["Cl", "8f", 0.1556, 0.0084, 0.5254], ["Cl", "8f", 0.1667, 0.4863, 0.5554]], "relaxed_in": "r²SCAN+U+rVV10 (U = 2.3 eV on Co)", "starting_structure": "a calculated one from the Materials Project"}, "ground_state": {"method": "r²SCAN+U+rVV10", "program": "dft", "energy_above_hull_meV_per_atom": 28, "band_gap_eV": 3.2, "magnetic_order": "antiferromagnetic", "kind_of_order_is_decided_in_this_method": false}, "notes_on_the_results": {"notes": ["With 2% less and more volume (steps of 0.02 in ln V), and the shape and atoms relaxed, in the same magnetic order, the pressure changes by +0.26 and −0.21 GPa, which is a bulk modulus of 11.6 GPa. Each 1% of volume changes a by 0.22%, b by 0.50% and c by 0.10%, and the angles too.", "The r²SCAN+U+rVV10 gap changes by −7 meV when squeezed and by +7 meV when stretched, so dE/d ln V is 0.35 eV and dE/dP is −30.5 meV per GPa.", "The gap stays direct, so the least direct gap has nearly the same slope.", "The integral of the spin density's size, which is 0.28 μB per atom, changes by 0.00% when squeezed and by 0.00% when stretched, so d ln m/d ln V is 0.00.", "A slope of under 1 eV in the volume is within the method's error, so even its sign is unsure.", "The remaining notes are on the crystal's structure and ground state.", "The magnetic order is undecided, since the lowest states are too close to rank with confidence."]}, "run_times": {"this_property": ["r²SCAN+U+rVV10 relaxation in a fixed cell, 9 runs (22 atoms, 75 k-points, spin-polarised): from 38 s (1 step) to 2.0 min (5 steps) on 16 vCPUs (AMD EPYC), summing to 12 min.", "r²SCAN+U+rVV10 single point with band energies, 3 runs (22 atoms, 75 k-points, spin-polarised): from 51 s (bands at 26 k-points) to 67 s (bands at 49 k-points) on 16 vCPUs (AMD EPYC), summing to 3.0 min.", "Together these used 3.9 vCPU-hours."]}}